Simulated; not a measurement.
{"formula": "In", "space_group": "P6_3/mmc", "property": "orbital make-up of the electronic states", "method": {"name": "r²SCAN, with Löwdin's projections of the states", "program": "our DFT code", "known_error": "In our tests on 61 crystals, our DFT code and VASP agreed within 0.05 eV on a centre and 1 point on a share nine times in ten, but another choice of orbitals often changes a share by 10 to 60% of itself, and typically moves a centre by 0.1 eV, or by 0.3 for an early metal's d and 0.7 for a metal's p."}, "notes": ["Our DFT code projects the states on free atoms' orbitals, made orthogonal by Löwdin's method, and our own script averages over energy, so counts and shares are approximate.", "A shell's centre is the mean energy of the middle 80% of its filled states, over all its element's atoms, and its marks are the means around their 10% and 90% points. Its count includes its share of the bonds, so a formally empty shell has one too.", "Energies are from the Fermi level, and states are counted down to −17 eV. A shell may have gaps between its marks, so its centre is a mean and needn't be a level. Weight in a distant band can pull a mark far out, and the centre too.", "Densities of states are of both spins, and are converged to about 5%, except beside narrow peaks and in dips. Those at the Fermi level are averaged over about 0.1 eV, so beside a steep edge they take in its tail.", "The rest of the states lies in shells that aren't named, such as most elements' outer s, or in no orbital, as between the atoms.", "These states are calculated without spin–orbit coupling, which would split In 5p."], "caution": "The crystal's structure or ground state is in some doubt; see the notes after the results.", "values": {"filled_shells": {"In 5s": {"electrons_per_atom": 1.3, "centre_eV": -4.44, "lower_mark_eV": -8.3, "upper_mark_eV": -1.0}, "In 5p": {"electrons_per_atom": 1.7, "centre_eV": -3.64, "lower_mark_eV": -7.9, "upper_mark_eV": -0.6}}, "states_at_the_fermi_level_per_eV_per_atom": 0.44, "mean_states_per_eV_per_atom_in_ranges_from_the_fermi_level": {"−1.5 to 0 eV": 0.45, "−0.3 to 0 eV": 0.43, "0 to 0.3 eV": 0.46, "0 to 1.5 eV": 0.5}, "shares_at_the_fermi_level_percent": {"In 5p": 69, "In 5s": 28, "the rest": 3}, "states_at_the_fermi_level_per_eV_per_atom_of_its_element": {"In 5s": 0.12, "In 5p": 0.31}}, "structure": {"cell": {"a": 3.329, "c": 5.51}, "sites": [["In", "2c", "1/3", "2/3", 0.25]], "relaxed_in": "r²SCAN", "starting_structure": "a calculated one from the Open Quantum Materials Database"}, "ground_state": {"method": "r²SCAN", "program": "our DFT code", "energy_above_hull_meV_per_atom": 14, "magnetic_order": "none"}, "notes_on_the_results": {"notes": ["Within 1.5 eV of the Fermi level the density of states, per eV and atom and averaged over about 0.1 eV, is highest (0.54) at +0.60 eV. Within 1.5 eV of the Fermi level it is lowest (0.42) at −0.35 eV.", "The remaining notes are on the crystal's structure and ground state.", "Another structure of this formula, a measured one (COD 2100456) in space group I4/mmm, lies 13 meV per atom below the crystal."]}, "run_times": {"this_property": ["Our DFT code, r²SCAN single point with density of states (2 atoms, 1,008 k-points, 6,348-point k-mesh for the density of states): 9 s on 4 vCPUs (AMD EPYC)."]}}